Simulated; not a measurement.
{"what": "The least recoil energy that knocks H off a surface, as in sputtering and in the ion step of plasma atomic layer etching", "surface": "hydroxylated monoclinic HfO₂(-111), with 2.3 terminal OH, 2.3 bridging OH and 2.3 H₂O per nm²", "kick": "It's given to the H atom, along the outward normal.", "series": "Other records change the material, its ending, the modifier, its coverage, the kicked atoms or the angle.", "method": "Born–Oppenheimer molecular dynamics in plane-wave PAW DFT, with r²SCAN in VASP, a cutoff of 400 eV and no dipole correction. It has Γ alone, Gaussian smearing of 0.08 eV, whose free energy it follows, and the PAW files H, Hf_pv and O.", "search": "The kicked atoms are given one common velocity, and the rest start still, at 0 K. Velocity Verlet moves them on VASP's forces, with no thermostat and a time step that keeps each move under about 0.1 Å. As bonds stretch, the electrons are solved again from spin-polarised starts, and a lower state is taken. A trial near the threshold then goes back to about where that state became the lower. The energy that it still gains is added to the outward motion of the kicked atoms and their ligands. A trial ends once the leading atom has turned back, or has come clear, with whatever it carries, by 2.5 Å more than the covalent radii's sum and at least 4 Å, or by 0.8 Å less once it's over the whole slab and pulled by under 0.2 eV/Å. One that does neither in 1.6 ps or 700 steps, or that nears the slab's next image, counts as not leaving. One that is clear counts as leaving if it has energy to spare. That is its kinetic energy along the normal, less the binding that remains and the numerical drift of the total energy, of which a hot molecule, or one with atoms that weren't kicked, is charged only its rise's share. The binding comes from the slab and the fragment calculated apart, each neutral and as it stands. Kicks are tried until one that takes it off and one that doesn't lie within 6%. That assumes that a stronger kick never does less, which can fail where the atom runs into others or can take them with it. Where that seemed likely, a weaker kick was tried too.", "limits": "This is one site and one direction, and counts only the first flight. What leaves is taken to be neutral, and the electrons stay in their lowest state that was found. Their total spin is free to change, which a real flight may be too quick for, and would then cost more. There are no vibrations, which would spread the threshold, and no spin–orbit coupling, which would lower it for a heavy open-shell atom. It isn't the ion energy at which sputtering begins, since an ion passes on only part of its energy, and that has to be turned outwards.", "check_against_measurements": "Three thresholds in r²SCAN were checked against electron-beam damage. A threshold's largest part is the energy to free an atom, which was checked by 24 elements' cohesive energies, without zero-point or spin–orbit terms. In r²SCAN those are a mean of 0.36 eV (6%) off, and the differences between elements 0.51 eV (25%), of which 94% have the right sign. The three thresholds meet the marks that were set beforehand, and those differences miss theirs, of 20%. Neither check has a surface of this sort, so it's unchecked.", "slab": "Hf₃₆H₂₄O₈₄, over 131 Å². The slab was cut from the bulk crystal, with 3 trilayers, of which the lowest is held. Water was partly split on it, at places that were sought with the learned potential PET-MAD and ranked in r²SCAN+rVV10. Its back has the same ending, which is held too. Its lattice is r²SCAN+rVV10's, from our DFT code. Its free atoms were relaxed in r²SCAN in VASP, to a largest force of 0.03 eV/Å.", "threshold_in_r²SCAN": {"eV": 5.81, "between_eV": [5.65, 5.961], "found": "as the middle of those two kicks, to within 2.7%", "the_H_leaves_just_above_it_as": "H", "ratio_to_the_frozen_removal_energy": 1.14}, "the_kicked_atoms": {"about": "In r²SCAN, before the kick. Bonds are judged by distance, up to 1.25 times the covalent radii's sum, but none is counted between a compound's cations, and only one for an H on a non-metal. Bader's charges scatter by about 0.1 e between like atoms.", "kicked_mass_Da": 1.0, "depth_of_the_H_under_the_highest_atom_Å": 0.0, "bonds_to_the_rest_Å": {"H–O": [0.96]}, "Bader_charges_e": {"the_kicked_H": 0.59, "mean_of_the_atoms_that_hold_it": {"O": -1.28}}, "the_slab's_gap_on_these_k_points_eV": 4.93}, "frozen_removal_energy": {"about": "The energy to take the kicked atoms far away with every atom frozen, theirs and the slab's, as single points on the r²SCAN structure. The slab and the free atoms are each neutral, and each the lowest that a few starting spins led to. The other methods start from r²SCAN's electronic states, and only rVV10 has long-range dispersion. Nothing relaxes, so it's more than a desorption energy.", "eV": {"r²SCAN": 5.09, "r²SCAN+rVV10": 5.12, "PBEsol": 5.32, "RPBE": 4.88, "HSE06": 5.14}, "the_methods": "agree that it costs energy", "spread_eV": 0.44, "spread_%_of_r²SCAN's": 8.7, "moments_in_r²SCAN_μB": {"free H": 1, "the slab that is left": 1.0}}, "trials_in_r²SCAN": [{"kick_eV": 5.65, "outcome": "the H turned back", "after_fs": 15, "steps_calculated": 31, "highest_rise_Å": 1.49, "gained_by_changes_of_spin_state_eV": 0.01, "drift_of_the_total_energy_%_of_the_kick": 0.6}, {"kick_eV": 5.961, "outcome": "H leaves", "after_fs": 29, "steps_calculated": 52, "highest_rise_Å": 3.03, "kinetic_energy_along_the_normal_eV": 0.25, "binding_that_remains_eV": 0.01, "spare_eV": 0.21, "gained_by_changes_of_spin_state_eV": 0.02, "drift_of_the_total_energy_%_of_the_kick": 0.3}, {"kick_eV": 7.427, "outcome": "H leaves", "after_fs": 12, "steps_calculated": 38, "highest_rise_Å": 2.79, "kinetic_energy_along_the_normal_eV": 1.9, "binding_that_remains_eV": 0.01, "spare_eV": 1.86, "gained_by_changes_of_spin_state_eV": 0.01, "drift_of_the_total_energy_%_of_the_kick": 0.2}], "the_slowest_flight_that_left": {"about": "In r²SCAN, after the kick of 5.961 eV. The rise, the kinetic energy and the pull are along the normal, for the centre of mass of the kicked atoms with any ligands that hung on them, less any that have broken away. Their moment is that within the PAW spheres, which hold only part of it.", "columns": ["fs", "rise_Å", "kinetic_energy_eV", "the_cell's_potential_energy_eV", "pull_back_eV_per_Å", "moment_μB"], "rows": [[1.68, 0.53, 4.14, 1.73, 5.31, 0.0], [3.88, 1.03, 1.56, 3.91, 4.66, 0.0], [7.79, 1.51, 0.41, 4.94, 1.12, 0.32], [14.72, 2.01, 0.25, 5.24, -0.02, 0.38], [22.02, 2.52, 0.25, 5.27, 0.02, 0.38], [29.37, 3.03, 0.25, 5.25, 0.02, 0.38]], "hardest_pull_eV_per_Å": 5.4, "at_a_rise_of_Å": 0.62, "as_H_comes_clear": {"angle_from_the_normal_deg": 51, "kinetic_energy_of_its_sideways_motion_eV": 0.38, "kinetic_energy_of_the_slab_eV": 0.11, "largest_move_of_an_atom_of_the_slab_Å": 0.15}}, "least_energy_of_a_particle_that_could_give_the_kick": {"about": "By the kinematics of one elastic head-on collision, from the r²SCAN threshold. They hold only for one direct hit from behind the atom, as by an electron that has crossed a thin foil, and aren't thresholds for a plasma's ions.", "an_ion_eV": {"He": 9.03, "Ne": 32.0, "Ar": 60.5, "Kr": 124.0, "Xe": 192.0}, "an_electron_keV": 2.66}, "tests_of_the_method": {"The frozen removal energy in r²SCAN on a shifted 2×2 mesh": {"eV": 5.09, "difference_eV": 0.0, "difference_%": 0.0}}, "structure": {"about": "In Å, with atoms counted from 0.", "cell": [[11.87, 0.0, 0.0], [-4.945, 11.033, 0.0], [0.0, 0.0, 25.4]], "symbols": ["H", "H", "H", "H", "H", "H", "H", "H", "H", "O", "O", "O", "O", "O", "O", "H", "H", "H", "O", "O", "O", "O", "O", "O", "O", "O", "O", "Hf", "Hf", "Hf", "Hf", "Hf", "Hf", "O", "O", "O", "O", "O", "O", "Hf", "Hf", "Hf", "Hf", "Hf", "Hf", "O", "O", "O", "O", "O", "O", "O", "O", "O", "O", "O", "O", "O", "O", "O", "O", "O", "O", "Hf", "Hf", "Hf", "O", "O", "O", "Hf", "Hf", "Hf", "Hf", "Hf", "Hf", "O", "O", "O", "Hf", "Hf", "Hf", "O", "O", "O", "O", "O", "O", "O", "O", "O", "O", "O", "O", "O", "O", "O", "O", "O", "O", "Hf", "Hf", "Hf", "Hf", "Hf", "Hf", "O", "O", "O", "O", "O", "O", "Hf", "Hf", "Hf", "Hf", "Hf", "Hf", "O", "O", "O", "O", "O", "O", "O", "O", "O", "H", "H", "H", "O", "O", "O", "O", "O", "O", "H", "H", "H", "H", "H", "H", "H", "H", "H"], "positions": [[6.436, 7.677, 2.0], [5.781, 0.335, 2.001], [0.175, 4.016, 2.002], [3.403, 8.965, 2.148], [2.74, 1.61, 2.149], [9.008, 5.277, 2.155], [2.27, 3.106, 2.204], [2.93, 10.46, 2.204], [8.532, 6.772, 2.204], [3.746, 9.864, 2.249], [3.085, 2.509, 2.249], [-2.521, 6.178, 2.25], [7.226, 7.679, 2.548], [6.57, 0.337, 2.549], [0.964, 4.016, 2.55], [-3.86, 9.795, 2.774], [7.351, 2.435, 2.778], [1.745, 6.111, 2.779], [-3.345, 10.486, 3.223], [2.26, 6.805, 3.224], [7.866, 3.129, 3.224], [-0.58, 7.831, 3.784], [10.631, 0.476, 3.784], [5.026, 4.154, 3.785], [4.208, 0.469, 3.934], [4.867, 7.824, 3.936], [-1.398, 4.146, 3.936], [-1.699, 9.63, 4.337], [9.511, 2.274, 4.338], [3.906, 5.952, 4.338], [-1.828, 6.225, 4.42], [4.438, 9.903, 4.42], [3.778, 2.548, 4.42], [-2.974, 8.031, 4.483], [8.237, 0.675, 4.486], [2.632, 4.353, 4.487], [1.75, 1.951, 4.561], [2.41, 9.307, 4.561], [8.016, 5.628, 4.565], [6.253, 0.118, 4.598], [6.913, 7.473, 4.598], [0.649, 3.796, 4.598], [1.161, 7.751, 4.899], [0.501, 0.396, 4.9], [6.766, 4.074, 4.9], [6.476, 9.449, 5.198], [5.815, 2.093, 5.198], [0.21, 5.771, 5.199], [0.077, 9.586, 5.479], [-0.583, 2.231, 5.48], [5.682, 5.909, 5.48], [-2.731, 10.466, 5.805], [2.873, 6.789, 5.806], [8.479, 3.11, 5.806], [3.742, 2.849, 6.461], [-1.862, 6.527, 6.461], [4.403, 10.204, 6.461], [7.276, 7.514, 6.845], [6.616, 0.158, 6.845], [1.011, 3.836, 6.845], [0.208, 0.296, 7.016], [0.868, 7.651, 7.016], [6.473, 3.974, 7.016], [6.118, 9.351, 7.361], [5.458, 1.995, 7.361], [-0.147, 5.673, 7.361], [4.867, 7.767, 7.602], [4.207, 0.412, 7.603], [-1.398, 4.09, 7.602], [5.998, 5.972, 7.616], [0.393, 9.649, 7.616], [-0.267, 2.294, 7.616], [2.908, 7.16, 7.809], [8.513, 3.482, 7.809], [-2.697, 10.837, 7.809], [-1.565, 9.04, 7.818], [4.04, 5.362, 7.818], [9.645, 1.685, 7.819], [2.792, 3.777, 8.041], [-2.814, 7.455, 8.041], [8.397, 0.099, 8.041], [8.035, 5.478, 8.403], [1.769, 1.801, 8.403], [2.43, 9.156, 8.403], [1.629, 5.617, 8.563], [7.234, 1.939, 8.563], [-3.976, 9.294, 8.563], [-1.095, 6.602, 8.94], [5.171, 10.279, 8.94], [4.511, 2.924, 8.94], [6.021, 6.318, 9.627], [-0.245, 2.64, 9.627], [0.416, 9.995, 9.627], [3.224, 7.218, 9.941], [8.83, 3.54, 9.941], [-2.381, 10.896, 9.941], [2.435, 3.68, 10.19], [-3.17, 7.358, 10.19], [8.04, 0.002, 10.19], [7.745, 5.377, 10.523], [2.14, 9.055, 10.523], [1.48, 1.699, 10.523], [1.988, 5.644, 10.801], [7.593, 1.966, 10.801], [-3.617, 9.322, 10.801], [6.507, 3.817, 10.868], [0.241, 0.139, 10.868], [0.902, 7.494, 10.868], [0.003, 5.094, 10.907], [6.268, 8.771, 10.908], [5.608, 1.416, 10.907], [-1.129, 6.899, 10.973], [5.136, 10.577, 10.973], [4.476, 3.221, 10.973], [-1.27, 3.499, 11.084], [4.995, 7.176, 11.084], [-0.61, 10.854, 11.084], [4.034, 5.303, 11.468], [9.639, 1.625, 11.468], [-1.571, 8.98, 11.468], [9.49, 5.302, 11.618], [3.884, 8.98, 11.618], [3.224, 1.624, 11.618], [6.647, 6.338, 12.188], [0.382, 2.66, 12.188], [1.042, 10.015, 12.188], [0.9, 3.356, 12.637], [7.165, 7.034, 12.637], [1.56, 10.712, 12.637], [1.669, 5.398, 12.843], [-3.936, 9.076, 12.843], [7.274, 1.719, 12.843], [5.157, 3.246, 13.146], [-0.448, 6.925, 13.146], [5.817, 10.603, 13.146], [5.966, 2.636, 13.197], [6.627, 9.994, 13.198], [0.361, 6.316, 13.198], [5.506, 4.145, 13.265], [-0.101, 7.825, 13.265], [11.109, 0.47, 13.265], [2.459, 5.389, 13.398], [-3.146, 9.068, 13.398], [8.063, 1.712, 13.398]], "held_atoms": [0, 1, 2, 3, 4, 5, 6, 7, 8, 9, 10, 11, 12, 13, 14, 15, 16, 17, 18, 19, 20, 21, 22, 23, 24, 25, 26, 27, 28, 29, 30, 31, 32, 33, 34, 35, 36, 37, 38, 39, 40, 41, 42, 43, 44, 45, 46, 47, 48, 49, 50, 51, 52, 53], "kicked_atoms": [141], "direction_of_the_kick": [0, 0, 1], "moves_of_over_0.2_Å_by_the_end_of_the_trial_at_5.961_eV": {"H 141": [-2.44, 0.15, 3.03]}}, "run_times": ["r²SCAN relaxation in VASP (144 atoms): 893 s on 32 vCPUs (AMD EPYC).", "single point in VASP (r²SCAN), 6 runs (143 to 144 atoms): 164 to 884 s each on 32 vCPUs (AMD EPYC, Intel Xeon).", "single points of a free atom or molecule in VASP, in several spin states (r²SCAN) (1 atoms): 19 s on 16 vCPUs (Intel Xeon).", "a leg of a r²SCAN trajectory in VASP, 6 runs (144 atoms): 746 to 4,729 s each on 32 vCPUs (AMD EPYC, Intel Xeon).", "single points in VASP (r²SCAN, r²SCAN+rVV10, PBEsol, RPBE), 2 runs (143 to 144 atoms): 217 to 748 s each on 32 vCPUs (AMD EPYC).", "single points of a free atom or molecule in VASP, in several spin states (r²SCAN, r²SCAN+rVV10, PBEsol, RPBE) (1 atoms): 44 s on 16 vCPUs (Intel Xeon).", "r²SCAN single point in VASP, with Bader's charges by critic2 (144 atoms): 165 s on 32 vCPUs (AMD EPYC).", "single points in VASP (r²SCAN, HSE06), 2 runs (143 to 144 atoms): 1,145 to 2,053 s each on 32 vCPUs (AMD EPYC, Intel Xeon).", "single points of a free atom or molecule in VASP, in several spin states (r²SCAN, HSE06) (1 atoms): 64 s on 16 vCPUs (AMD EPYC)."]}